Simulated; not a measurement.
{"formula": "SrHfN2", "space_group": "P4/nmm", "property": "relaxed structure and formation energy", "method": {"name": "r²SCAN", "program": "dft", "known_error": "On compounds other than oxides and halides in our tests, it missed measured formation enthalpies by 0.06 eV per atom and volumes by 1.6% on average. Its competing phases and elements may have used any of our builds. Put on one zero, their energies agreed within 0.13 meV per atom in nine of ten, but about one magnetic run in fifty ended in another state."}, "notes": ["A learned potential took the relaxation's first steps, and DFT finished it. No distortion of lower symmetry was looked for, except any that an order of spins or orbitals brings, so the crystal may be unstable against one.", "The values with spin–orbit coupling rest on a further run, with no atom moved. All the others leave it out.", "The hull is built from a list of measured and predicted phases of these elements, in the same method. Most of those were relaxed by a learned potential and then loosely by DFT, which in a few left the potential's cell as it was.", "In our tests the cohesive energies of 22 transition metals missed by 0.4 eV per atom on average, and a compound carries its elements' errors in proportion.", "A label such as N1 counts that element's sites, in the structure's order.", "The formation energy is relative to fcc Sr (ferromagnetic in r²SCAN, unlike the real metal; the moments lower that metal by about 8 meV per Sr atom), hcp Hf and N₂ molecules.", "The relaxed crystal is itself among the listed phases, one from the Materials Project.", "The gap in r²SCAN is typically 20 to 30% too narrow, by our tests."], "caution": "Some of these results are doubtful; see the notes after them.", "values": {"formation_energy_eV_per_atom": -1.616, "energy_above_hull_meV_per_atom": 0, "cohesive_energy_eV_per_atom": 6.05, "band_gap_eV": 1.97, "gap_is_direct": true, "least_direct_gap_eV": 1.97, "density_g_per_cm3": 7.33, "volume_Å3_per_atom": 16.66, "magnetic_order": "none", "formation_energy_with_spin_orbit_eV_per_atom": -1.615, "band_gap_with_spin_orbit_eV": 1.9, "least_direct_gap_with_spin_orbit_eV": 1.9, "dimensions_of_bonding": 3, "is_polar": false, "nearest_neighbours_Å": {"Hf–N": 1.99, "Sr–N": 2.53}, "neighbours": {"Sr": "5 N (1 at 2.53 and 4 at 2.85 Å) [SrN₅ square pyramid]", "Hf": "5 N (1 at 1.99 and 4 at 2.15 Å) and 4 Hf at 3.23 Å [HfN₅ square pyramid]", "N1": "4 Hf at 2.15 Å", "N2": "1 Hf at 1.99 Å and 5 Sr (1 at 2.53 and 4 at 2.85 Å)"}, "shortest_distances_of_other_pairs_Å": {"Sr–Hf": 3.58, "Sr–Sr": 3.69}, "lowest_mixture_of_other_formulas": [{"formula": "SrHf4N6", "space_group": "Cmcm", "share_of_atoms": 0.55, "formation_energy_eV_per_atom": -1.823, "structure_is_from": "Alexandria"}, {"formula": "Sr4HfN4", "space_group": "P-1", "share_of_atoms": 0.45, "formation_energy_eV_per_atom": -1.156, "structure_is_from": "our own calculations"}], "energy_above_that_mixture_meV_per_atom": -93}, "structure": {"origin_choice": 2, "cell": {"a": 4.027, "c": 8.218}, "sites": [["Sr", "2c", 0.25, 0.25, 0.3574], ["Hf", "2c", 0.25, 0.25, 0.9072], ["N", "2a", 0.75, 0.25, 0], ["N", "2c", 0.25, 0.25, 0.6651]], "relaxed_in": "r²SCAN", "before_relaxation": {"source": "a calculated one from the Open Quantum Materials Database", "space_group": "P4/nmm", "origin_choice": 2, "cell": {"a": 4.016, "c": 8.227}, "sites": [["Sr", "2c", 0.25, 0.25, 0.3567], ["Hf", "2c", 0.25, 0.25, 0.9062], ["N", "2a", 0.75, 0.25, 0], ["N", "2c", 0.25, 0.25, 0.6634]]}}, "notes_on_the_results": {"notes": ["Through its 5 N, Sr shares edges with 8 Sr, and corners with 4 Sr (Sr–N–Sr 173°) and 5 Hf. Through its 5 N, Hf shares edges with 4 Hf, and corners with 5 Sr and 4 Hf (Hf–N–Hf 139°).", "Another structure of this formula, one from the Materials Project in space group R-3m, lies 17 meV per atom above the crystal.", "Not all of this formula's structures in our list were calculated, and another may lie nearer to the crystal in energy than the one that is 17 meV per atom higher.", "No moments survive from a start with parallel spins.", "The band gap is direct, at Γ."]}, "run_times": {"relaxation_and_ground_state": ["The learned potential PET-MAD, first guess at the structure, which DFT may not use (8 atoms): 11 s on 4 vCPUs (AMD EPYC).", "r²SCAN single point, 3 runs (8 atoms): from 5 s (75 k-points) to 10 s (64 k-points, spin-polarised) on 4 vCPUs (AMD EPYC), summing to 23 s.", "r²SCAN relaxation (8 atoms, 64 k-points, 6 steps): 10 s on 4 vCPUs (AMD EPYC).", "r²SCAN single point with band energies, 4 runs (8 atoms, 64 k-points): from 6 s (bands at 6 k-points) to 9 s (bands at 63 k-points) on 4 vCPUs (AMD EPYC), summing to 29 s.", "r²SCAN+SOC single point with band energies (8 atoms, 75 k-points, bands at 10 k-points): 10 s on 4 vCPUs (AMD EPYC).", "Together these used 5.5 vCPU-minutes."]}}